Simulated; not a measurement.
{"material": "amorphous SiO₂/largely crystalline HfO₂ with an oxide layer of 50% Dy and 50% Ra", "family": "dipole layers between amorphous silica and largely crystalline hafnia", "design": {"dopant": "Dy", "codopant": "Ra", "share": 50}, "added_cations_1e14_per_cm2": {"Dy": 3.63, "Ra": 3.63}, "method": "Learned potentials made this structure. NEP89 quenched the two films, and PET-MAD relaxed them, and then, with every mass set to 25 u, melted the middle of the stack at 5000 K, held it at 3200 K for 4.5 ps, cooled it to 1400 K in 9 ps and then to 100 K, and relaxed it. r²SCAN in our DFT code at 500 eV (PAW, Γ point, dipole correction) then relaxed it for up to 12 steps, towards 0.12 eV/Å. Atoms tagged 0 stayed where the potentials put them, and those tagged 2 moved as one body. The undoped stacks' and crystalline oxides' values were calculated beforehand in our DFT code, with the same PAW files. A threshold shift is the vacuum step of a blank, which is the same stack with a layer of HfO₂, less this stack's. The learned potential is poor for open 4f shells, so it melted Y in place of Dy, and only the DFT relaxation tells the two apart. There Dy is trivalent, with its 4f electrons held in the core, so their levels are left out of the gap.", "check_against_measurements": "This method missed its check: for six elements, differences between mean shifts were 0.32 V off, where 0.25 was allowed and predicting no change gives 0.44. That supports a large change's direction, and not its size. The other quantities are unchecked. Measured with Dy alone, in other stacks: about −0.25 V from a 1 nm cap, of which an unknown share reached the interface (Van Elshocht et al., Journal of Vacuum Science and Technology B 27, 209, 2009). No measured shift was compared for Ra.", "limits": "There is no silicon channel, gate metal or fixed charge, and the layer was put at the interface by hand. The potentials have no explicit long-range electrostatics. PET-MAD's energies favour large dipoles more than r²SCAN's do, so it probably exaggerates differences between layers. The slab's free faces can set its gap. The melt's height is fixed by an assumed volume for each oxide, which the added thickness mostly repeats.", "note": "This is one small glass. Its step scatters from glass to glass by 0.6 to 1.2 V, depending on the layer, so only the mean of many is a prediction. A state's shares are as our DFT code divides it among the atoms, and another division would give other shares.", "caution": "Some of these results are doubtful; see the notes after them.", "zero_of_the_shifts": "The blank only adds HfO₂ to HfO₂, which should shift nothing, yet its vacuum step lies 0.26 ± 0.05 V from that of the stack with no layer, for an unknown cause. So the zero of these shifts is unsure by about that much, and those from the blank were mostly more negative than the measured ones.", "threshold_shift_of_all_cells_V": {"mean": -0.805, "standard_error": 0.084, "cells": 126, "mean_from_the_stack_with_no_layer": -0.534}, "r2SCAN": {"vacuum_step_hafnia_less_silica_eV": -1.562, "slab_gap_eV": 4.102, "highest_filled_state_shares": {"Si": 0.0, "O": 0.95, "Hf": 0.04, "Dy": 0.0, "Ra": 0.0}, "lowest_empty_state_shares": {"Si": 0.01, "O": 0.54, "Hf": 0.34, "Dy": 0.03, "Ra": 0.08}, "threshold_shift_V": -0.132, "largest_force_left_eV_per_angstrom": 0.072, "dopants": {"Dy": {"effective_coordination_number": 5.04, "oxygen_bond_angstrom": 2.246, "share_of_its_oxygens_on_Si": 0.5, "share_of_its_oxygens_on_Hf": 0.5}, "Ra": {"effective_coordination_number": 6.84, "oxygen_bond_angstrom": 2.829, "share_of_its_oxygens_on_Si": 0.17, "share_of_its_oxygens_on_Hf": 0.88}}, "Si_O_Si_bridges": 43, "oxygens_on_one_Si": 10, "O_O_bonds": 0}, "structure_from_the_learned_potentials": {"cell_angstrom": [10.5, 10.5, 30.0], "elements": "Si O O O O O Si O O O O O Si Si O Si O O O Si O O O Si O Si Si Si O O Si Si O Si Si Si O O O Si Si O Si O O Si O O O O O Si O Si O O O O Si O Si O Si O O O O O O O O O O O O O O O Hf Hf O O O O O Hf Hf Hf Hf O O O O O O O Hf O Hf Hf O Hf O Hf Hf O O O O O Hf O O O O O O Hf O O O Hf O O Hf Hf O Hf O O Hf O Hf Hf O Hf O O O O O O Hf Hf Dy O Dy O Dy O O O Dy Ra O O O O Ra Ra Ra O", "tags": "110111110011111110000100100001110110001000001000001010101010001011100111111222121221212111212211212222212221112112122112121111122212212211122211111111111111111111", "positions_angstrom": [[9.692, 2.421, 11.595], [6.984, 4.777, 15.392], [5.498, 1.942, 7.954], [5.201, 7.921, 12.135], [8.198, 0.815, 15.855], [4.896, 10.221, 11.039], [2.567, 6.906, 9.554], [0.185, 3.005, 12.754], [8.62, 5.064, 6.854], [3.021, 6.167, 8.16], [2.836, 0.169, 15.914], [8.982, 3.804, 11.134], [4.964, 8.652, 10.704], [5.994, 3.27, 12.514], [1.933, 7.622, 12.97], [5.793, 5.43, 14.52], [6.238, 6.973, 14.288], [2.45, 4.68, 5.951], [6.457, 4.384, 8.183], [3.416, 8.642, 6.415], [3.221, 0.674, 7.594], [8.103, 5.671, 9.487], [1.993, 8.897, 7.211], [6.089, 3.212, 7.132], [6.529, 9.584, 13.823], [8.752, 9.887, 7.476], [2.376, 6.126, 6.645], [6.188, 8.374, 7.966], [5.011, 3.895, 6.128], [3.642, 1.68, 10.058], [1.371, 6.385, 12.104], [4.003, 0.998, 11.5], [9.232, 0.253, 6.176], [7.808, 4.857, 10.854], [9.073, 6.638, 12.734], [0.744, 7.982, 7.738], [3.233, 3.182, 7.946], [9.786, 8.64, 7.648], [1.122, 7.606, 9.269], [7.53, 5.58, 7.97], [8.826, 3.444, 6.755], [0.48, 1.343, 7.794], [0.002, 1.269, 6.234], [3.533, 9.895, 5.385], [2.284, 5.938, 10.85], [3.462, 3.5, 6.347], [7.404, 2.807, 6.284], [4.726, 8.61, 7.348], [8.807, 0.345, 8.795], [3.287, 2.171, 5.44], [4.127, 8.486, 14.53], [3.953, 1.818, 8.496], [1.455, 5.15, 13.318], [2.821, 0.724, 5.988], [10.411, 3.579, 15.209], [9.991, 2.781, 5.827], [3.627, 8.014, 10.044], [9.069, 2.975, 8.297], [5.545, 8.358, 13.674], [6.768, 6.92, 7.548], [9.789, 1.638, 8.854], [0.836, 6.633, 6.807], [0.086, 4.256, 13.75], [7.237, 9.408, 7.302], [4.907, 2.111, 12.293], [10.478, 1.904, 10.277], [5.269, 4.54, 13.282], [3.229, 7.18, 5.734], [1.272, 0.677, 5.473], [7.776, 6.049, 11.974], [5.826, 9.101, 16.551], [6.13, 8.453, 9.59], [5.269, 6.92, 19.859], [6.556, 3.924, 19.765], [8.0, 9.72, 18.127], [10.169, 5.409, 24.566], [2.112, 5.414, 24.605], [7.68, 3.666, 22.797], [8.224, 2.909, 19.334], [0.964, 0.159, 24.186], [4.519, 10.456, 18.29], [10.206, 3.658, 22.609], [2.113, 8.908, 24.606], [8.804, 8.67, 20.899], [4.914, 5.42, 24.547], [4.843, 0.051, 20.294], [3.544, 8.913, 23.071], [0.06, 4.161, 17.151], [4.666, 3.696, 20.353], [7.951, 6.974, 18.972], [4.915, 1.92, 24.549], [3.256, 7.742, 18.18], [10.206, 7.16, 22.609], [4.955, 7.165, 22.589], [8.557, 3.427, 17.275], [8.373, 5.678, 21.054], [8.797, 5.416, 23.093], [2.099, 8.108, 15.894], [8.797, 1.916, 23.093], [0.964, 7.161, 24.188], [7.682, 7.168, 22.798], [6.205, 0.168, 24.181], [4.914, 8.918, 24.545], [1.263, 7.31, 17.573], [0.966, 3.66, 24.188], [2.426, 0.16, 22.788], [4.954, 3.664, 22.593], [4.467, 5.468, 15.473], [9.931, 4.192, 19.366], [8.687, 1.839, 20.977], [6.207, 3.667, 24.18], [9.458, 1.204, 18.799], [6.671, 1.193, 19.289], [7.354, 5.418, 24.61], [3.487, 5.282, 20.936], [2.429, 3.664, 22.791], [10.169, 8.917, 24.565], [6.527, 0.293, 17.345], [6.002, 2.139, 16.489], [2.116, 1.91, 24.605], [1.033, 2.483, 17.53], [6.207, 7.168, 24.178], [4.005, 3.812, 18.551], [3.537, 9.07, 20.853], [3.829, 9.156, 16.668], [9.715, 6.236, 19.74], [6.427, 9.379, 20.518], [3.546, 1.913, 23.074], [7.357, 1.92, 24.615], [7.678, 0.17, 22.799], [7.031, 7.386, 20.702], [7.354, 8.919, 24.611], [3.545, 5.415, 23.073], [8.267, 10.41, 20.0], [2.426, 7.163, 22.786], [8.796, 8.919, 23.092], [1.239, 6.855, 19.64], [1.632, 5.441, 16.496], [9.454, 5.429, 13.816], [4.953, 0.166, 22.592], [10.174, 1.91, 24.562], [10.205, 0.157, 22.606], [3.293, 7.185, 20.179], [7.572, 2.783, 15.535], [8.574, 10.29, 13.649], [8.957, 8.049, 13.454], [2.712, 6.444, 14.748], [0.16, 8.928, 17.559], [10.358, 0.468, 16.843], [7.104, 2.73, 13.582], [2.832, 0.54, 12.491], [8.858, 1.188, 12.139], [2.013, 9.727, 13.98], [1.02, 2.248, 20.405], [10.014, 6.147, 17.678], [0.043, 10.295, 14.726], [6.481, 3.935, 11.11], [10.335, 6.564, 11.692], [3.362, 2.723, 16.148], [5.831, 5.585, 17.754], [8.418, 7.806, 16.238], [3.899, 1.854, 20.824]]}, "structure_after_r2SCAN": {"cell_angstrom": [10.5, 10.5, 30.0], "elements": "Si O O O O O Si O O O O O Si Si O Si O O O Si O O O Si O Si Si Si O O Si Si O Si Si Si O O O Si Si O Si O O Si O O O O O Si O Si O O O O Si O Si O Si O O O O O O O O O O O O O O O Hf Hf O O O O O Hf Hf Hf Hf O O O O O O O Hf O Hf Hf O Hf O Hf Hf O O O O O Hf O O O O O O Hf O O O Hf O O Hf Hf O Hf O O Hf O Hf Hf O Hf O O O O O O Hf Hf Dy O Dy O Dy O O O Dy Ra O O O O Ra Ra Ra O", "tags": "110111110011111110000100100001110110001000001000001010101010001011100111111222121221212111212211212222212221112112122112121111122212212211122211111111111111111111", "positions_angstrom": [[9.801, 2.488, 11.595], [7.202, 4.836, 15.353], [5.498, 1.942, 7.954], [5.284, 7.93, 12.11], [8.421, 0.885, 15.831], [4.943, 10.235, 11.006], [2.593, 6.92, 9.554], [0.287, 3.046, 12.778], [8.62, 5.064, 6.854], [3.021, 6.167, 8.16], [3.066, 0.197, 15.881], [9.162, 3.916, 11.152], [4.997, 8.664, 10.696], [6.138, 3.274, 12.52], [2.098, 7.639, 12.979], [5.985, 5.462, 14.501], [6.436, 6.998, 14.226], [2.45, 4.68, 5.951], [6.457, 4.384, 8.183], [3.416, 8.642, 6.415], [3.221, 0.674, 7.594], [8.158, 5.678, 9.454], [1.993, 8.897, 7.211], [6.089, 3.212, 7.132], [6.691, 9.617, 13.724], [8.752, 9.887, 7.476], [2.376, 6.126, 6.645], [6.188, 8.374, 7.966], [5.011, 3.895, 6.128], [3.678, 1.696, 10.061], [1.484, 6.422, 12.127], [4.093, 1.03, 11.497], [9.232, 0.253, 6.176], [7.936, 4.908, 10.855], [9.186, 6.724, 12.701], [0.744, 7.982, 7.738], [3.233, 3.182, 7.946], [9.786, 8.64, 7.648], [1.145, 7.615, 9.266], [7.53, 5.58, 7.97], [8.826, 3.444, 6.755], [0.48, 1.343, 7.794], [0.002, 1.269, 6.234], [3.533, 9.895, 5.385], [2.36, 5.949, 10.853], [3.462, 3.5, 6.347], [7.404, 2.807, 6.284], [4.726, 8.61, 7.348], [8.807, 0.345, 8.795], [3.287, 2.171, 5.44], [4.332, 8.488, 14.525], [3.953, 1.818, 8.496], [1.528, 5.195, 13.344], [2.821, 0.724, 5.988], [10.338, 3.656, 15.213], [9.991, 2.781, 5.827], [3.652, 8.038, 10.034], [9.069, 2.975, 8.297], [5.72, 8.376, 13.629], [6.768, 6.92, 7.548], [9.789, 1.638, 8.854], [0.836, 6.633, 6.807], [0.144, 4.317, 13.755], [7.237, 9.408, 7.302], [5.053, 2.127, 12.239], [10.519, 1.931, 10.253], [5.439, 4.571, 13.266], [3.229, 7.18, 5.734], [1.272, 0.677, 5.473], [7.895, 6.151, 11.915], [6.073, 9.256, 16.46], [6.159, 8.456, 9.581], [5.555, 6.945, 19.846], [6.787, 3.955, 19.796], [8.228, 9.813, 18.117], [10.491, 5.466, 24.568], [2.434, 5.472, 24.607], [8.002, 3.724, 22.799], [8.509, 3.023, 19.39], [1.286, 0.216, 24.188], [4.756, 10.483, 18.292], [10.529, 3.716, 22.611], [2.435, 8.966, 24.607], [9.095, 8.743, 20.893], [5.236, 5.478, 24.549], [5.134, 0.117, 20.286], [3.867, 8.971, 23.073], [0.241, 4.217, 17.156], [4.9, 3.753, 20.366], [8.199, 7.041, 18.978], [5.237, 1.977, 24.551], [3.52, 7.78, 18.147], [10.528, 7.218, 22.611], [5.277, 7.223, 22.59], [8.699, 3.552, 17.343], [8.682, 5.726, 21.052], [9.119, 5.474, 23.095], [2.321, 8.128, 15.868], [9.119, 1.974, 23.095], [1.287, 7.219, 24.19], [8.004, 7.226, 22.8], [6.527, 0.226, 24.183], [5.236, 8.975, 24.547], [1.509, 7.367, 17.564], [1.288, 3.718, 24.19], [2.748, 0.218, 22.789], [5.276, 3.721, 22.594], [4.684, 5.505, 15.482], [10.215, 4.271, 19.342], [8.971, 1.882, 20.996], [6.529, 3.725, 24.182], [9.629, 1.313, 18.771], [6.859, 1.217, 19.365], [7.676, 5.476, 24.612], [3.779, 5.367, 20.963], [2.751, 3.721, 22.792], [10.492, 8.974, 24.567], [6.74, 0.394, 17.361], [6.268, 2.243, 16.534], [2.438, 1.967, 24.607], [1.192, 2.52, 17.447], [6.529, 7.226, 24.179], [4.179, 3.878, 18.61], [3.848, 9.098, 20.859], [4.073, 9.208, 16.63], [9.981, 6.333, 19.712], [6.697, 9.405, 20.547], [3.868, 1.97, 23.075], [7.679, 1.977, 24.617], [8.001, 0.227, 22.801], [7.293, 7.435, 20.701], [7.676, 8.977, 24.613], [3.867, 5.473, 23.075], [8.504, 10.481, 19.996], [2.748, 7.221, 22.788], [9.118, 8.976, 23.094], [1.513, 6.909, 19.633], [1.806, 5.443, 16.432], [9.53, 5.499, 13.764], [5.275, 0.224, 22.594], [10.496, 1.968, 24.564], [10.527, 0.214, 22.608], [3.584, 7.244, 20.139], [7.835, 2.865, 15.54], [8.726, 10.357, 13.651], [9.096, 8.122, 13.44], [2.909, 6.444, 14.737], [0.466, 9.017, 17.612], [10.548, 0.521, 16.84], [7.219, 2.739, 13.618], [2.933, 0.587, 12.5], [8.937, 1.275, 12.132], [2.178, 9.748, 14.011], [1.282, 2.237, 20.406], [10.251, 6.242, 17.655], [0.204, 10.29, 14.734], [6.658, 3.93, 11.12], [10.465, 6.652, 11.682], [3.613, 2.81, 16.22], [6.139, 5.55, 17.747], [8.567, 7.882, 16.217], [4.157, 1.896, 20.842]]}, "notes_on_the_results": {"known_limit": "Where our DFT code holds a lanthanide's 4f shell in the core, it uses pslibrary's PAW files with an added f projector. That projector was set by agreement with VASP, so a repeat in VASP isn't wholly independent. "}, "run_times": ["melt and quench of 2 cells with the learned potential PET-MAD, 64 runs (162 atoms): 3,016 to 5,166 s each on 4 vCPUs (AMD EPYC, Intel Xeon).", "r²SCAN relaxation in our DFT code, 126 runs (162 atoms): 286 to 3,027 s each on 16 vCPUs (AMD EPYC, Intel Xeon).", "HSE06 single point in our DFT code, 4 runs (162 atoms): 567 to 840 s each on 16 vCPUs (AMD EPYC)."]}